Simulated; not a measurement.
{"formula": "Zr4CoGa3", "space_group": "Pmm2", "property": "magnetic ground state among collinear orders", "method": {"name": "r²SCAN", "program": "dft", "known_error": "On metals of V to Ni other than oxides and halides in our tests, it told rightly whether a magnet has a net moment or is an antiferromagnet in 82 of 96, made strong magnets' net moments 14% too large on average, and gave moments to 13 of 22 that have no magnetic order. Its competing phases and elements may have used any of our builds. Put on one zero, their energies agreed within 0.13 meV per atom in nine of ten, but about one magnetic run in fifty ended in another state."}, "notes": ["The moments are spins alone, and a site's is that within a sphere whose radius is about 0.4 of its atom's shortest bond.", "A label such as Zr1 counts that element's sites, in the structure's order.", "r²SCAN puts the magnetic metals Cr, Fe and Co too low in energy beside many of their compounds, so one that has been made can seem unstable, most of all where that element is among its competing phases.", "Plain r²SCAN's moments in the antiferromagnetic metals that we tested were about right where the measured ones are large, but 1 to 2 μB too high where those are about 2 μB or less. Plain r²SCAN also gives moments, small or large, to many metals that have no magnetic order."], "caution": "Some of these results are doubtful; see the notes after them.", "values": {"magnetic_order": "antiferromagnetic", "kind_of_order_is_decided_in_this_method": true, "net_moment_μB_per_formula_unit": 0.0, "site_moments_μB": {"Zr1": [0.11, -0.11], "Zr3": [0.04, -0.04], "Co": [1.32, -1.32]}, "list_of_orders": [{"order": "the ground state's order (spins opposed in none of the Co–Co pairs at 3.75 Å, all at 3.89 Å and all at 10.21 Å)", "energy_meV_per_magnetic_atom": -48}, {"order": "spins opposed in none of the Co–Co pairs at 3.75 Å, all at 3.89 Å and none at 10.21 Å", "energy_meV_per_magnetic_atom": -40}, {"order": "spins opposed in all of the Co–Co pairs at 3.75 Å, all at 3.89 Å and none at 10.21 Å", "energy_meV_per_magnetic_atom": -26}, {"order": "spins opposed in all of the Co–Co pairs at 3.75 Å, all at 3.89 Å and all at 10.21 Å", "energy_meV_per_magnetic_atom": -21}, {"order": "parallel spins", "energy_meV_per_magnetic_atom": 0}]}, "structure": {"cell": {"a": 3.753, "b": 3.888, "c": 10.209}, "sites": [["Zr", "1a", 0, 0, 0], ["Zr", "1b", 0, 0.5, 0.3033], ["Zr", "1c", 0.5, 0, 0.5133], ["Zr", "1d", 0.5, 0.5, 0.7934], ["Co", "1a", 0, 0, 0.7418], ["Ga", "1b", 0, 0.5, 0.5796], ["Ga", "1c", 0.5, 0, 0.2332], ["Ga", "1d", 0.5, 0.5, 0.0761]], "relaxed_in": "r²SCAN", "starting_structure": "a calculated one from the Alexandria database"}, "ground_state": {"method": "r²SCAN", "program": "dft", "energy_above_hull_meV_per_atom": 67}, "notes_on_the_results": {"notes": ["By their coarse meshes of k-points, the list's energies can be several meV off.", "Spins are parallel out to 3.75 Å, and opposed in all of the Co–Co pairs at 3.89 Å and in all at 5.40 Å. The spins form alternating (011) layers, 3.6 Å apart.", "This is the lowest state found from nine collinear starts. The list's distances and energies, per Co, are from rougher runs with fewer k-points, on the structure relaxed from parallel spins. With the full k-points, and relaxed only where that promised a gain, this state lies 47 meV per Co below parallel spins. Relaxing this order promised next to no gain, so its structure is the one to which the parallel start relaxed. The list leaves out further states, from +0.8 up."]}}